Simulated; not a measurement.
{"step": "Al(acac)* → Al* + acac*", "abbreviations": {"acac": "acetylacetonate, C5H7O2"}, "face": "IrAl(110)", "about": "Part of a network of reactions for the thermal atomic layer deposition of IrAl on itself. The slab was cut from the crystal at rev-vdW-DF2's lattice (a = 3.006 Å), and is 6.5 Å thick, with its lowest 50% of atoms held and Al and Ir outermost. In rev-vdW-DF2 it had the lowest surface energy, by only 1 to 3%, of 8 endings of 5 low-index faces that aren't polar, each in its smallest cell, at chemical potentials midway between those of the film's equilibria with its two neighbouring solids. In rev-vdW-DF2's tests of this slab with Cl, CO and an adatom, a finer k-mesh than the energies' moved an energy of adsorption by up to 0.04 eV (2.2%), a wider cell (where the site was the same) by 0.02 eV (1.0%), and more held layers by 0.08 eV (4.1%), where the percentages are of those energies' mean size.", "method": "Plane-wave PAW DFT in our DFT code. rev-vdW-DF2 made the structures and vibrations, from starts that learned potentials proposed, and r²SCAN+rVV10, optB88-vdW and RPBE are single points on those structures. optB88-vdW is close kin to rev-vdW-DF2, so their agreement shows little, and RPBE has no dispersion, so it binds large fragments too weakly. A star marks what is adsorbed. Each fragment is alone in its cell on a clean face, where a film that grows is crowded and rough. Energies are electronic, with no zero-point energy unless they say so. The slab is Al32Ir32, with its lowest 32 atoms held, in a cell of 1.02 nm² by 25 Å, with a dipole correction. Its k-mesh is 2×2 shifted for structures and 3×3 for energies, which are extrapolated from a Gaussian smearing of 0.2 eV. Each energy had a search for lower electronic states. rev-vdW-DF2's also tested for a magnet, and the other methods have spin only where it found one. Wavenumbers are with the slab held still, so by the reduced mass the stretch of a bond to one of its atoms is too low, by up to about half where that atom is much the lighter. Reactants and products are each at their lowest found, and apart, from runs that aren't among those timed here. Atoms count as bonded within 1.22 times the sum of their covalent radii plus 0.1 Å, and hollows of different stacking aren't told apart.", "search": "The learned potential PET-MAD began 32 scans, and refined the lowest, which it also tried at 24 other places. Another learned potential climbed from 32 copies of the lowest tops. DFT tried 3 of the lowest paths, and a lower one may exist. Moves between sites and conformers are taken to be faster than the step. One calculator jumped between all these structures, which is the likely cause of any warning on its trajectory's energy.", "known_errors": ["Against 15 barriers of small molecules on Ru, Rh, Ir and NiAl, derived from measurements (three are those of functionals that match molecular beams, one of them RPBE), the mean absolute error was 0.41 eV (46% of the mean size) in rev-vdW-DF2, 0.50 (55%) in r²SCAN+rVV10, 0.35 (39%) in optB88-vdW and 0.16 (18%) in RPBE. On average rev-vdW-DF2 put the 7 from the gas 0.56 eV (77%) too low, the 5 splittings on the surface 0.29 eV (31%) too low and the 3 recombinations 0.28 eV (22%) too high. In rev-vdW-DF2, 29 differences between them of over 0.2 eV (0.87 on average) were 58% off, and 86% had the right sign. So rev-vdW-DF2 missed our pass mark (0.2 eV and 25%, with differences under 50% off and 85% right in sign). RPBE met it. Trends between faces are barely tested. No measured case had a halogen, a precursor or a large ligand, or was on Mo or a silicide.", "In all 26 whole reactions that were checked against tabulated enthalpies (of metal halides, carbonyls and RuO₄), all four methods put the way from the gaseous precursor to the film too far uphill, by a mean 1.6 to 1.9 eV a molecule (47% to 57% of the mean size). Their spread doesn't show this error, and how it's shared among the steps is unknown.", "A random 162 steps were searched again on PET-MAD alone, about three times as hard and from another seed. In rev-vdW-DF2 its top was over 0.1 eV lower (about 14% of a typical barrier) in 24, and that much higher in 11. Only 10 of the lower ones were converged saddles that lead to the products, and those were at most 0.5 eV lower.", "As a test of the program alone, VASP made r²SCAN+rVV10 single points on the same structures for 1099 steps of smaller fragments without spin. Its barriers differed from our DFT code's by a mean 0.004 eV (0.6% of their mean size), and by at most 0.03."], "outcome": "The top is a saddle that was converged on DFT's forces, with a negative curvature along its mode. DFT relaxations from its two sides gave the structures before and after it. Those could stop at 0.05 eV/Å, so either may be a shelf and no true minimum.", "top_above_the_reactants_eV": {"r²SCAN+rVV10": 2.7, "optB88-vdW": 2.5, "RPBE": 3.12}, "reaction_energy_eV": {"rev-vdW-DF2": 1.41, "r²SCAN+rVV10": 1.5, "optB88-vdW": 1.55, "RPBE": 2.44, "range": "1.03 eV, 60% of their mean size (0.14 eV without RPBE)", "signs": "agree"}, "rates": {"about": "By transition-state theory, at kT/h over the highest in free energy of the top and the two sides, with no tunnelling, diffusion or count of equivalent paths. Where two fragments meet, a constant is per site, and is to be multiplied by both coverages. The adsorbate's atoms vibrate harmonically on a rigid slab, with imaginary modes and those under 50 cm⁻¹ raised to that, which understates the entropy of what is loosely bound.", "°C": [200, 300, 400], "forward": {"rev-vdW-DF2_zero_point_change_to_the_top_eV": -0.07, "rev-vdW-DF2_prefactor_over_the_top_at_300_°C_per_s": "1.8e+12", "log10_rate_constant_per_s": {"rev-vdW-DF2": [-13.2, -8.7, -5.6], "r²SCAN+rVV10": [-15.8, -10.9, -7.4], "optB88-vdW": [-13.6, -9.1, -5.9], "RPBE": [-20.3, -14.6, -10.5], "range": [7.1, 5.9, 4.9], "range_without_RPBE": [2.6, 2.2, 1.8]}}, "backward": {"rev-vdW-DF2_zero_point_change_to_the_top_eV": -0.03, "rev-vdW-DF2_prefactor_over_the_top_at_300_°C_per_s": "1.3e+14", "log10_rate_constant_per_s": {"rev-vdW-DF2": [3.2, 5.1, 6.5], "r²SCAN+rVV10": [1.6, 3.8, 5.4], "optB88-vdW": [4.2, 6.0, 7.3], "RPBE": [7.1, 8.4, 9.3], "range": [5.5, 4.6, 3.9], "range_without_RPBE": [2.6, 2.2, 1.9]}}}, "in_rev-vdW-DF2": {"apart": {"Al(acac)*": "Al to 2 Al and 2 Ir", "Al*": "Al to 2 Al and 2 Ir", "acac*": "C to 1 Ir (×2); O to 1 Al and 1 Ir; O to 1 Al"}, "along_the_path": {"before": {"eV_against_the_top_on_the_structures_mesh": -1.71, "parting_Al1–O7_Å": 1.75, "bonded": "Al to 2 Al and 2 Ir; O to 1 Al"}, "top": {"eV_against_the_top_on_the_structures_mesh": 0.0, "parting_Al1–O7_Å": 3.12, "bonded": "Al to 2 Al and 2 Ir; C to 1 Ir; O to 1 Al"}, "after": {"eV_against_the_top_on_the_structures_mesh": -0.55, "parting_Al1–O7_Å": 3.61, "bonded": "Al to 2 Al and 2 Ir; O to 1 Al (×2); C to 1 Ir"}}, "at_the_top": {"bonds_to_the_slab_Å": {"Al1–Ir(s)": [2.4, 2.41], "Al1–Al(s)": [2.87, 2.87], "C8–Ir(s)": [2.25], "O15–Al(s)": [1.87]}, "own_bonds_Å": {"C2–C6": 1.51, "C6–O7": 1.24, "C6–C8": 1.49, "C8–C10": 1.45, "C10–C11": 1.51, "C10–O15": 1.31}, "bader_charge_e": 0.35, "bader_charges_e": {"Al1": 1.21, "C2": -0.01, "C6": 0.92, "O7": -1.18, "C8": -0.14, "C10": 0.68, "C11": -0.02, "O15": -1.32}, "work_function_eV": {"clean": 5.22, "with_it": 4.15}, "d_band_centre_of_the_bonded_atoms_when_clean_eV": -1.69, "largest_move_of_a_slab_atom_Å": 0.45, "wavenumbers_cm-1": "109i 48 62 86 103 114 136 144 187 216 221 239 309 312 376 427 492 527 575 634 811 869 940 975 994 998 1016 1153 1170 1318 1326 1334 1388 1403 1414 1417 1427 1602 2899 2911 2973 2989 3004 3020 3059", "structure_Å": "Al1 0.00 0.00 1.69; C2 4.54 2.40 3.60; H3 4.52 3.24 4.30; H4 4.67 1.45 4.12; H5 5.40 2.55 2.92; C6 3.29 2.35 2.75; O7 2.70 1.28 2.57; C8 2.90 3.66 2.14; H9 3.67 4.41 2.38; C10 1.59 4.26 2.31; C11 1.53 5.63 2.92; H12 1.39 5.48 4.01; H13 0.65 6.19 2.56; H14 2.45 6.22 2.77; O15 0.45 3.63 2.24; Al(s) -1.84 1.27 -0.12; Al(s) 1.79 -1.31 -0.13; Ir(s) 0.82 1.22 -0.21; Ir(s) -0.90 -1.26 -0.16; Ir(s) 2.62 3.71 -0.10; Al(s) -0.08 3.62 0.45"}}, "run_times": ["a search for a fragment's poses with the learned potential PET-MAD (79 atoms): 637 s on 16 vCPUs (AMD EPYC).", "a search for a step's saddles with the learned potential PET-MAD (79 atoms): 2,025 s on 16 vCPUs (Intel Xeon).", "rev-vdW-DF2 search for a saddle and its ends in our DFT code, with the learned potential PET-MAD choosing the steps, 2 runs (79 atoms): 487 to 1,299 s each on 16 vCPUs (AMD EPYC).", "rev-vdW-DF2 relaxation of a slab in our DFT code (64 atoms): 18 s on 16 vCPUs (AMD EPYC).", "rev-vdW-DF2 single point on a slab in our DFT code, with a search for lower electronic states, 3 runs (64 to 79 atoms): 13 to 178 s each on 16 vCPUs (AMD EPYC).", "r²SCAN+rVV10 single point on a slab in our DFT code, with a search for lower electronic states, 2 runs (64 to 79 atoms): 79 to 110 s each on 16 vCPUs (AMD EPYC).", "optB88-vdW single point on a slab in our DFT code, with a search for lower electronic states, 2 runs (64 to 79 atoms): 30 to 51 s each on 16 vCPUs (AMD EPYC, Intel Xeon).", "RPBE single point on a slab in our DFT code, with a search for lower electronic states, 2 runs (64 to 79 atoms): 19 to 41 s each on 16 vCPUs (AMD EPYC, Intel Xeon).", "searches for saddles and their ends with a learned potential, and not DFT (79 atoms): 28 s on one shared H100.", "rev-vdW-DF2 force constants of an adsorbate by finite differences in our DFT code, 3 runs (79 atoms): 359 to 1,220 s each on 16 vCPUs (AMD EPYC, Intel Xeon)."]}